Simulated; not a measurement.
{"formula": "Ba3Au3Ga2", "space_group": "Cmcm", "property": "optical response and colour of a metal", "method": {"name": "r²SCAN", "program": "dft", "known_error": "In our tests on 21 metals, its reflectance near 633 nm missed the measured one by 4 percentage points in the median, but by 19 to 28 in copper, TiN and AuAl₂, and in an earlier test by 38 in VN."}, "notes": ["The spectrum is that of independent particles, without local fields or spin–orbit coupling. The free electrons' damping isn't calculated, but taken as 0.1 eV. The transitions between bands are smeared by 0.1 eV, and their lifetimes, which would smooth peaks and dips, are left out.", "A reflectance is a flat surface's at normal incidence, and the colour is that of its mirror reflection in daylight. They and ε are means over polarisations. The film is free-standing and has that mean ε, and the sunlight is AM1.5G. The sphere is far smaller than the wavelength, and a value for a range is a mean over photon energy.", "r²SCAN puts the filled d bands of Au too high, so any transitions from them begin too low, in a true metal by some tenths of an eV.", "The lowest plasmon is taken as the first energy at which ε₁ rises through zero with an ε₂ under 2, or under 5 if that zero is sharp. The strongest peak of energy loss can lie far higher. Over 8 eV ε₁ often grazes zero, so the plasmon can be many eV wide, and another zero could have counted. Its energy hasn't been tested against measurement."], "structure": {"cell": {"a": 4.706, "b": 12.203, "c": 16.143}, "sites": [["Ba", "4c", 0, 0.1303, 0.25], ["Ba", "8f", 0, 0.4206, 0.102], ["Au", "4c", 0, 0.8206, 0.25], ["Au", "8f", 0, 0.1452, 0.0431], ["Ga", "8f", 0, 0.2884, 0.5913]], "relaxed_in": "r²SCAN", "starting_structure": "a calculated one from the Alexandria database"}, "values": {"unscreened_plasma_energy_of_free_electrons_eV": 2.27, "least_unscreened_plasma_energy_over_polarisations_eV": 1.72, "polarisation_of_plasmon_and_onset": "along a", "lowest_plasmon_eV": 8.25, "interband_onset_eV": null, "reflectance_percent": {"450 nm": 44, "550 nm": 49, "633 nm": 54, "650 nm": 53}, "permittivity_at_633_nm": {"ε1": -3.6, "ε2": 14}, "interband_ε2": {"0.5 eV": 61, "0.75 eV": 43, "1 eV": 31, "1.25 eV": 23, "1.5 eV": 17, "2 eV": 14, "3 eV": 8.3, "5 eV": 6.4}, "plasmonic_quality_−ε1/ε2_at_633_nm": 0.25, "colour_CIELAB": {"L*": 76, "a*": 1, "b*": 6, "C*": 6}, "sunlight_absorbed_by_an_opaque_piece_percent": 45, "daylight_through_a_10_nm_film_percent": 37, "width_of_hyperbolic_range_eV": 0.0, "absorption_of_a_small_sphere_in_water_um2_per_um3": {"400 to 700 nm": 25, "700 to 1350 nm": 7.1}, "mean_interband_ε2_from_800_to_2500_nm": 34}, "ground_state": {"method": "r²SCAN", "program": "dft", "energy_above_hull_meV_per_atom": 83, "magnetic_order": "none"}, "notes_on_the_results": {"notes": ["The free electrons' plasma energy is 2.27 eV (2.6 along a, 1.7 along b and 2.4 along c). The plasmon is given for light polarised along a, where the crystal conducts best. That polarisation's ε₁ first rises through zero at 4.11 eV, but with an ε₂ of 4.7 that is too damped to count as a plasmon. With such a loss a zero counts only if its width is under a fifth of its energy, and this one's width is 1.63 eV. The lowest zero that is sharp, or has little loss, is the plasmon at 8.25 eV. By axis, the lowest plasmons are: none under 8 eV (a zero at 4.11 eV is too damped) along a, none under 8 eV (a zero at 0.18 eV is too damped) along b and 7.96 eV (a zero at 3.30 eV is too damped) along c.", "Up to 8 eV, the mean ε₂ of the transitions between bands has a local peak of 6.6 at 4.9 eV. For light polarised along a, the ε₂ of the transitions between bands is already over 1 at 0.3 eV, the lowest energy that is looked at, so no onset is given. A clear window, in which it stays under 1 just above the plasmon, is looked for only where the plasmon lies under 5 eV.", "At 633 nm, by axis, ε is −10 + 18i along a, 2.5 + 14i along b and −3.4 + 11i along c. Depending on the polarisation, it reflects 65% along a, 44% along b and 51% along c, a contrast of 20 points by the unrounded values.", "The absorption of a small sphere of it in water has no strong, clear peak between 0.5 and 5 eV, but rises to 71 μm² per μm³ by 5 eV. The sphere's plasmon needs ε₁ near −3.5 and a small ε₂.", "From 3.30 eV to 4.65 eV, ε₁ is negative for one polarisation and positive for another, and that is the widest of several such stretches. But to count as hyperbolic it has to be larger in size than ε₂ in both, and no such range is 0.05 eV wide. Within that stretch it comes nearest at 4.29 eV, where ε is 1.2 + 5.1i along a, 0.31 + 6.0i along b and −1.2 + 5.2i along c."]}, "run_times": {"this_property": ["r²SCAN single point with independent-particle optics (16 atoms, 180 k-points, 270 bands, k·p interpolation between the k-points): 2.2 min on 16 vCPUs (Intel Xeon)."]}}